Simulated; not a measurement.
{"formula": "Mg3In2Al", "space_group": "Cmmm", "property": "optical response and colour of a metal", "method": {"name": "r²SCAN", "program": "dft", "known_error": "In our tests on 21 metals, its reflectance near 633 nm missed the measured one by 4 percentage points in the median, but by 19 to 28 in copper, TiN and AuAl₂, and in an earlier test by 38 in VN."}, "notes": ["The spectrum is that of independent particles, without local fields or spin–orbit coupling. The free electrons' damping isn't calculated, but taken as 0.1 eV. The transitions between bands are smeared by 0.1 eV, and their lifetimes, which would smooth peaks and dips, are left out.", "A reflectance is a flat surface's at normal incidence, and the colour is that of its mirror reflection in daylight. They and ε are means over polarisations. The film is free-standing and has that mean ε, and the sunlight is AM1.5G. The sphere is far smaller than the wavelength, and a value for a range is a mean over photon energy.", "The lowest plasmon is taken as the first energy at which ε₁ rises through zero with an ε₂ under 2, or under 5 if that zero is sharp. The strongest peak of energy loss can lie far higher. Over 8 eV ε₁ often grazes zero, so the plasmon can be many eV wide, and another zero could have counted. Its energy hasn't been tested against measurement."], "values": {"unscreened_plasma_energy_of_free_electrons_eV": 9.04, "least_unscreened_plasma_energy_over_polarisations_eV": 8.76, "polarisation_of_plasmon_and_onset": "none, as they are those of the mean ε", "lowest_plasmon_eV": 12.01, "interband_onset_eV": null, "reflectance_percent": {"450 nm": 86, "550 nm": 83, "633 nm": 82, "650 nm": 81}, "permittivity_at_633_nm": {"ε1": -32, "ε2": 35}, "interband_ε2": {"0.5 eV": 25, "0.75 eV": 12, "1 eV": 9.2, "1.25 eV": 26, "1.5 eV": 34, "2 eV": 31, "3 eV": 7.0, "5 eV": 1.2}, "plasmonic_quality_−ε1/ε2_at_633_nm": 0.91, "colour_CIELAB": {"L*": 93, "a*": 0, "b*": -2, "C*": 2}, "sunlight_absorbed_by_an_opaque_piece_percent": 17, "daylight_through_a_10_nm_film_percent": 11, "width_of_hyperbolic_range_eV": 0.0, "absorption_of_a_small_sphere_in_water_um2_per_um3": {"400 to 700 nm": 5.1, "700 to 1350 nm": 3.0}, "mean_interband_ε2_from_800_to_2500_nm": 20}, "structure": {"cell": {"a": 4.429, "b": 13.299, "c": 4.354}, "sites": [["Mg", "2a", 0, 0, 0], ["Mg", "4i", 0, 0.3365, 0], ["In", "4j", 0, 0.161, 0.5], ["Al", "2c", 0.5, 0, 0.5]], "relaxed_in": "r²SCAN", "starting_structure": "a calculated one from the Alexandria database"}, "ground_state": {"method": "r²SCAN", "program": "dft", "energy_above_hull_meV_per_atom": 36, "magnetic_order": "none"}, "notes_on_the_results": {"notes": ["The free electrons' plasma energy is 9.04 eV (9.3 along a, 9.0 along b and 8.8 along c). With the transitions between bands, the lowest plasmon lies at 12.01 eV, where the mean ε₁ rises through zero and ε₂, with the free electrons' part, is 0.07.", "Up to 8 eV, the mean ε₂ of the transitions between bands has a local peak of 42 at 1.8 eV. It is already over 1 at 0.3 eV, the lowest energy that is looked at, so no onset is given. A clear window, in which it stays under 1 just above the plasmon, is looked for only where the plasmon lies under 5 eV.", "At 633 nm, by axis, ε is −41 + 23i along a, −40 + 24i along b and −14 + 57i along c. Depending on the polarisation, it reflects 86% along a, 86% along b and 73% along c, a contrast of 14 points by the unrounded values.", "Between 0.5 and 5 eV, a small sphere of it in water absorbs with its most prominent peak at 1.46 eV, where its cross-section for each volume is 8.1 μm² per μm³ and ε is −3.9 + 7.9i for the polarisation that absorbs most. By 5 eV that cross-section has risen further, to 84. The sphere's plasmon needs ε₁ near −3.5 and a small ε₂.", "From 1.50 eV to 1.86 eV, ε₁ is negative for one polarisation and positive for another. But to count as hyperbolic it has to be larger in size than ε₂ in both, and no such range is 0.05 eV wide. Within that stretch it comes nearest at 1.68 eV, where ε is −38 + 47i along a, −37 + 45i along b and 23 + 29i along c."]}, "run_times": {"this_property": ["r²SCAN single point with independent-particle optics (6 atoms, 480 k-points, 240-point k-mesh for the optics, 69 bands, k·p interpolation between the k-points): 58 s on 4 vCPUs (AMD EPYC)."]}}